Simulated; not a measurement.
{"formula": "C11H6ClMnO4S", "space_group": "P-1", "property": "Bader charges", "method": {"name": "r²SCAN+rVV10, with Bader's analysis of the density", "program": "our DFT code", "known_error": "In our tests on over 100 crystals, our DFT code's and VASP's mean charges of an element differed by 0.01 e in the median, and by about 0.3 e at most, in perchlorates, where our DFT code's match a calculation with all the electrons."}, "notes": ["Sites are numbered by element in the order of the structure's list, and are given only where an element's atoms differ by 0.05 e or more.", "A Bader charge is not an oxidation state: in a salt it's usually smaller, and in an alloy it also counts how the atoms share the space.", "Our own script averages the atoms' charges, and gives any maximum of the density on a bond between two like atoms of a non-metal or metalloid to those atoms.", "The remaining notes are on the crystal's structure and ground state.", "In a crystal of molecules, the gap in r²SCAN+rVV10 was typically 35 to 45% narrower than by G₀W₀ in our tests."], "structure": {"cell": {"a": 6.853, "b": 9.144, "c": 10.106, "alpha": 99.23, "beta": 107.77, "gamma": 92.97}, "sites": [["Mn", "2i", 0.1831, 0.1653, 0.0597], ["H", "2i", 0.1263, 0.9289, 0.297], ["H", "2i", 0.1305, 0.0717, 0.7009], ["H", "2i", 0.1447, 0.5954, 0.4238], ["H", "2i", 0.2441, 0.8091, 0.6236], ["H", "2i", 0.3854, 0.0985, 0.4751], ["H", "2i", 0.4858, 0.3132, 0.6744], ["C", "2i", 0.0003, 0.9976, 0.2932], ["C", "2i", 0.0074, 0.7331, 0.0522], ["C", "2i", 0.0299, 0.6628, 0.447], ["C", "2i", 0.0633, 0.1293, 0.4115], ["C", "2i", 0.0842, 0.7829, 0.5585], ["C", "2i", 0.1759, 0.3704, 0.6357], ["C", "2i", 0.2478, 0.3206, 0.205], ["C", "2i", 0.2686, 0.1659, 0.4958], ["C", "2i", 0.3267, 0.2861, 0.6082], ["C", "2i", 0.3577, 0.0569, 0.17], ["C", "2i", 0.3789, 0.2304, 0.9925], ["O", "2i", 0.1202, 0.6674, 0.1216], ["O", "2i", 0.2962, 0.42, 0.2974], ["O", "2i", 0.4657, 0.9911, 0.2432], ["O", "2i", 0.5046, 0.2699, 0.9491], ["S", "2i", 0.0945, 0.9451, 0.8796], ["Cl", "2i", 0.2442, 0.5192, 0.777]], "relaxed_in": "r²SCAN+rVV10", "starting_structure": "a measured one from the Crystallography Open Database"}, "values": {"mean_charges_e": {"Mn": 1.08, "H": 0.07, "C": 0.35, "O": -1.2, "S": -0.34, "Cl": -0.24}, "charges_of_unlike_sites_e": {"H1": 0.04, "H2": 0.08, "H3": 0.1, "H4": 0.06, "H5": 0.04, "H6": 0.09, "C1": -0.08, "C2": 1.01, "C3": 0.01, "C4": 0.0, "C5": -0.03, "C6": 0.03, "C7": 0.98, "C8": -0.03, "C9": 0.02, "C10": 0.99, "C11": 0.98}, "mean_basin_volumes_Å3": {"Mn": 8.3, "H": 6.4, "C": 10.1, "O": 19.0, "S": 23.0, "Cl": 30.1}}, "ground_state": {"method": "r²SCAN+rVV10", "program": "our DFT code", "energy_above_hull_meV_per_atom": 314, "magnetic_order": "none"}, "notes_on_the_results": {"notes": ["The basins leave out 3% of the cell, where the density is under 0.001 electrons per bohr³."]}, "run_times": {"this_property": ["Our DFT code, r²SCAN+rVV10 single point with Bader charges (48 atoms, 80 k-points): 77 s on 16 vCPUs (Intel Xeon)."]}}